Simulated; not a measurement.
{"film": "amorphous In–Ga–Zn oxide (In:Ga:Zn = 2:2:1)", "defect": "an added H₂ molecule", "series": "H₂ molecules in amorphous In–Ga–Zn oxide (In:Ga:Zn = 2:2:1), from site to site", "method": "Plane-wave PAW DFT in our DFT code, at the one k-point (¼, ¼, ¼) and at the film's own fixed lattice. r²SCAN found the structures, with the middle of a smooth cutoff at 330 eV in the searches and then at 540 eV. HSE06, DD-PBE0 and HISS are single points at those structures, at 510 eV. DD-PBE0 has 1/ε∞ = 0.278 of exact exchange, by the film's calculated ε∞, and HISS is a double range-separated hybrid. An even number of electrons was relaxed without spin, and then tested for a lower magnetic state in r²SCAN, but in the hybrids only at saddles with a narrow gap. \"HSE06, relaxed\" is no single point, but has each structure converged again in HSE06. At each charge DFT relaxed starting structures about the site, and for a full shell that stayed there a learned potential proposed more. The lowest form at the site was taken, which needn't be the lowest in the cell. Where hops were searched, it then settled, step by step, into any lower minimum that it reaches with its electrons kept, either over less than 0.2 eV or, if that minimum is no hop away, by a way no higher than its lowest hop. Values are for the settled form unless they say otherwise. Only intact H₂ was searched, and a split pair may lie lower. Its turning is treated as a harmonic vibration, which is crude in a wide void. A formation energy has the Fermi level at the conduction edge, counts O from ½O₂ and H from ½H₂ at rest, and has Kumagai and Oba's correction for a charge's images. A level (q/q′) is the Fermi level at which those charges tie. Levels are counted from the same method's conduction edge in the perfect cell, with its atoms at rest, so a negative one is in the gap and a positive one in the band. That edge is at Γ, from a 2×2×2 mesh. Electrons that spread over more than a quarter of the atoms are the band's, and give no value. Atoms' shares and charges, lengths and harmonic wavenumbers are r²SCAN's. A free energy adds the ideal gas and three modes for each atom that comes or goes, and no other change in the film's vibrations or edges. To see whether the glass itself had relaxed, each full shell's form was undone, with any missing O put back in the best of up to 25 holes. A form one hop away wasn't, and may include such a gain. It's the end of one of the lowest few hops, and others may end lower. In, Ga and Zn count as bonded to O within 2.65, 2.35 and 2.5 Å, and to H within 2.45, 2.2 and 2.25. A bond to O is broken or made if it passes that by 0.15 Å on both sides. Coordinates are in Å from the O, the vacant site, the H or the middle of two H.", "film's_making": "The film is modelled by 8 cubic, periodic and stoichiometric cells of 168 atoms, with no surface and no hydrogen of their own. A learned potential cooled each from a melt, at 10 K/ps from 1,900 to 700 K, at no pressure. r²SCAN relaxed the cells to zero pressure, though a cube keeps a shear stress of about 1 GPa, and aged them: it put a vacancy (neutral, and +2) or a proton at each O, or a hydride beside each metal atom, relaxed, undid that and relaxed again, and kept any form that was over 0.04 eV lower with no O–O or metal–metal bond. A wider search can still find lower ones. A sputtered or ALD film isn't made so, and its structure may differ.", "known_errors": "At 34 sites r²SCAN's search was repeated with twice the effort and another seed. Of their 60 forms, 49 kept their energy within 0.05 eV. Seven came out lower, by up to 0.4 eV (about 30% of r²SCAN's gap), and four higher, by up to 0.75. Forms in five compositions were relaxed again in cells eight times as large, in r²SCAN at the lower cutoff and with no new search. Some bare vacancies then gave their electrons to the band, and fell by 0.4 to 1.5 eV (30% of r²SCAN's gap or more), so the small cell can hold forms that a film wouldn't. They were all three neutral ones whose filled level lay within 0.3 eV of the conduction edge, three of 13 from there to 0.7, and seven of nine at +1 within 0.6, but none of 13 deeper forms. With electrons kept at the defect, 39 levels moved by 0.05 eV (root mean square; 4% of that gap), and 81 formation energies by 0.06, but 20 others, in which more than five atoms move over 0.5 Å, by 0.18 (15%). At the same structures, 16 r²SCAN levels differed in VASP by 0.04 eV, and 40 formation energies by 0.07 (root mean squares; 3 and 5% of the gap). From each method's conduction edge, 29 levels lay on average 0.57 eV higher in r²SCAN than in the RPA with G₀W₀'s edge, and 0.40 higher in HSE06 (19 and 14% of G₀W₀'s gap). DD-PBE0's and HISS's differed from the RPA's by 2 and 5% of it (root mean squares), though their gaps are 17% wider.", "lab_check": "We found no measured energy of H₂ in such a film, so that is unchecked. In crystalline ZnO, r²SCAN's harmonic H–H stretch was 1.4% under the one that measured lines imply.", "cell": {"atoms": "In28 Ga28 Zn14 O98", "side_Å": 12.82, "film's_density_g/cm³": 5.88}, "site": "cell 5, site 74, an O that was chosen beside its cell's widest void", "cell's_gap_eV": {"r²SCAN": 1.34, "HSE06": 2.47, "DD-PBE0": 3.44, "HISS": 3.39, "HSE06, relaxed": 2.51}, "charges": [{"charge": "0", "starting_structures": "33, of which 3 went to another place or bonding", "hydrogen_is": "H₂", "hydrogen": [{"nearest_O_Å": 2.322, "other_H_Å": 0.751, "Bader_charge_e": 0.0}, {"nearest_O_Å": 2.146, "other_H_Å": 0.751, "Bader_charge_e": -0.03}], "from_the_chosen_site_Å": 2.64, "film's_change": {"furthest_move": "O by 0.22 Å"}, "atoms_within_3.5_Å_xyz": "H 0.15 0.11 0.32; H -0.15 -0.11 -0.32; O -0.12 -1.13 -2.21; O -0.90 1.96 1.25; In -2.41 0.74 0.39; O 1.13 -2.03 1.31; Ga 1.38 -0.12 -2.35; O 2.38 -0.86 -1.00; In 1.02 -2.48 -0.77; O -2.05 -1.19 1.57; Ga 0.49 2.79 0.36; O 1.04 1.70 -2.22; Ga -0.40 -1.81 2.35; O -2.74 -0.67 -1.04; O 2.17 2.21 0.00; Zn -2.44 -2.35 -0.18; O 0.30 -0.47 3.37", "H's_wavenumbers_cm⁻¹": [4224, 773, 617, 532, 400, 304], "formation_energy_eV": {"r²SCAN": 0.32, "HSE06": 0.42, "DD-PBE0": 0.4, "HISS": 0.33, "HSE06, relaxed": 0.43}, "a_lower_form_one_hop_away": {"hop": "from H₂ to one H on metal and a hydroxyl", "barrier_in_r²SCAN_eV": 0.27, "formation_energy_eV": {"r²SCAN": 0.01, "HSE06": 0.07, "DD-PBE0": 0.04, "HISS": -0.01, "HSE06, relaxed": 0.07}}, "to_add_for_a_free_energy_eV": {"for its H, against 0.05 bar of H₂": {"100 °C": 0.63, "250 °C": 0.85, "400 °C": 1.07}}}], "note_on_the_runs": "A run of rough relaxations has up to four, with the time of all and the steps of the longest.", "run_times": ["rough r²SCAN relaxations of a search, in our DFT code, 11 runs (168 to 170 atoms): 48 to 457 s each on 8 vCPUs (AMD EPYC).", "relaxations with a learned potential, and not DFT (170 atoms): 7 s on one shared H100.", "r²SCAN relaxation and single point, in our DFT code, 2 runs (168 to 170 atoms): 196 to 306 s each on 8 vCPUs (AMD EPYC).", "single points in HSE06, DD-PBE0, HISS, with the search for lower states, in our DFT code, 2 runs (168 to 170 atoms): 37 to 43 s each on one H200.", "HSE06 relaxation and single point, in our DFT code, 2 runs (168 to 170 atoms): 19 to 27 s each on one H200.", "r²SCAN force constants by finite differences, in our DFT code (170 atoms): 337 s on 8 vCPUs (AMD EPYC).", "the molecule H₂ in each method, in our DFT code (2 atoms): 50 s on one H200.", "single points in r²SCAN, HSE06, DD-PBE0, HISS, with the search for lower states, in our DFT code (168 atoms): 125 s on one H200.", "single points in HSE06, with the search for lower states, in our DFT code (168 atoms): 35 s on one H200."]}